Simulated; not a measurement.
{"property": "capture of carriers at a defect's level", "host": "4H-SiC", "formula": "SiC", "space_group": "P6_3mc", "defect": "As on a site of Si next to Sc on a site of Si", "symbol": "As_Si–Sc_Si", "level": "(+1/0)", "lies_on": "the hexagonal site of Si and the quasi-cubic site of Si", "series": ["Capture at the levels of As_Si–Sc_Si in 4H-SiC", "Capture at the (+1/0) level of As_Si in 4H-SiC, alone and with a neighbouring defect", "Capture at the (+1/0) level of Sc_Si in 4H-SiC, alone and with a neighbouring defect"], "method": "Every value is calculated by DFT, and not measured, in our plane-wave PAW DFT code. Each is under its method's name: the screened hybrid HSE06; DD-r²SCAN, which is r²SCAN with a share of 1/ε∞ = 0.151 of unscreened exact exchange; the middle-range hybrid HISS; or plain r²SCAN, whose gap is too narrow. The cell has 160 sites, on r²SCAN's lattice, with a shifted 2×2×2 k-mesh and smooth cutoffs centred on 390 eV (HSE06, DD-r²SCAN, HISS and r²SCAN). Each charge's start came from a search of many sites, shapes and spins in r²SCAN and HSE06, on an earlier build. HSE06 relaxed those starts. To find two states that a downhill path joins, one charge's structure is then given the other charge and relaxed. Each method relaxed both states at those spins, and followed each along the line through the minima, with closed shells kept unpolarised. Lower electronic states were searched for at both minima's structures, and not at the other points. The points take a looser SCF tolerance than the default, which moved a test's energy by under 0.2 meV. Where the carrier leaves its orbital on the defect, the difference of the two curves is extended as a straight line. Levels have Kumagai and Oba's correction (Phys. Rev. B 89, 195205), and count from that method's own band edges. The ions beyond the cell are added, as a second vibration that a point charge displaces, to the relaxation energies, Huang–Rhys factors, light, barriers and cross-sections. Cross-sections follow Alkauskas, Yan and Van de Walle (Phys. Rev. B 90, 075202), on each method's anharmonic curves. All take HSE06's electron–phonon coupling with the bands within 26 meV of the edge, uncorrected for the cell's charge, and a point charge's Sommerfeld factor at HSE06's harmonic mean mass. That analysis is by our own code. There is no spin–orbit coupling, dispersion term, vibrational entropy or narrowing of the gap by vibrations.", "lab_check": {"result": "This kind missed most of the marks that were set before it was compared with measurements. Only its levels passed. The figures are HSE06's, mostly for Si, Ge and GaN, and no gate oxide or silicon nitride was checked.", "levels": "Passed in HSE06 and DD-r²SCAN, and missed in the other two. 55 of 57 were found, and missed by 0.13 eV on average (10% of the gap), and by up to 0.67. DD-r²SCAN's missed by 0.13, HISS's by 0.18 and r²SCAN's by 0.28. Differences within a host missed by 0.14 eV, which is 90% of their mean size, though those over 0.2 eV had the right sign in 93% of pairs. The only three in oxides (Ga₂O₃ and ZnO) were all about 0.4 eV too shallow (34 to 71% of their depth). HSE06's gaps of GaN and AlN are 8% too narrow, and the other hybrids' 5 to 16% too wide. Oxides' gaps may be further off.", "relaxation_energies": "Missed. 20 were too large by 0.17 eV on average (53% of the measured mean), as an offset and not a factor, and the other hybrids' were larger still. In GaN about 0.07 eV of that comes from how the measured ones are defined. Changes within a host were good to 28%, and those over 0.1 eV had the right sign in 96% of pairs. Ten phonon energies were 37% too low, largely as they leave out the ions beyond the cell.", "light": "Missed. All 16 energies were too low, by 0.45 eV on average (17%; DD-r²SCAN's missed by 12% and HISS's by 11%) and by up to 1.3 in ZnO, though changes over 0.2 eV within a host all had the right sign. Ten widths in GaN were within 11% on average, but their order was unreliable.", "cross_sections": "Missed badly. 30 of 44 got a value. The 16 that release under three times their relaxation energy were off by a median factor of 10, and by up to 10⁵. The other 14 were off by a median factor of about 6,000, and by up to 10¹⁰ or more, nearly all too low, as were all 7 at attractive centres.", "barriers": "Missed. The cross-sections' own had a value for only 11, which missed by 0.02 eV on average, or as much as their size. Of the 16 classical barriers on the curves, 8 were under 0.1 eV, and the rest were 0.12 to 2.3 eV. So a high barrier or a small cross-section here doesn't show that the real capture is slow."}, "known_error": "A random sample, of 69 levels of 25 defects, was repeated in HSE06 in a cell about twice as large, at one k-point. In gaps over 2 eV the levels moved by 0.3% of the gap on average, the relaxation energies by 1.5% of their mean and the barriers by 5% of theirs. In narrower gaps those were 1.3%, 7% and 27%, the last mostly in a few cases. Cross-sections typically moved under twofold, but at worst by over 10⁵ (in Ge). By the later, fuller set of those repeats, about one in nine distances between the minima, and one in seven Huang–Rhys factors, moved by 10% or more. Searching 26 crossings in all coordinates changed their barriers by about 20% of their mean, and lowered 5 by over 0.1 eV. In a small cell, VASP's HSE06 repeated 172 sums of the two relaxation energies to 0.3% of their mean in the wider gaps, and to 0.5% in the narrower. In one more it ended in another electronic state, and was 55% higher. A barrier that rests on an extended curve is rough. Searching 61 defects again, with three times the random moves, found a lower state at 7 of their 183 stable charges (4%).", "definitions": "Q is the mass-weighted distance along the straight line from the higher charge's minimum (x = 0) to the lower's (x = 1). A charge's relaxation energy is its energy at the other's structure above its own minimum. Its phonon energy is from the cell's curvature along Q about that minimum, and its Huang–Rhys factor counts the phonons in its relaxation. A barrier on the curves is the least classical energy at which the two states meet, with the carrier at its band's edge. Tunnelling or a crossing off the line can make a real activation energy far lower, and a repulsive centre's field adds to it. Marcus's is (released − λ)²/4λ, for the mean relaxation energy λ, where the two are within twofold. A capture is inverted if it releases more than the final charge's relaxation energy. Light's energies are vertical ones, between the level and that band's edge. They're given where they lie in the gap and both charges keep the carrier on the defect, and don't show that it glows. A width is at half height, for a Gaussian. It takes one vibration along the line for all those in the cell, and so is narrower than they would give wherever soft and stiff ones both take part. A cross-section is for direct capture by many phonons alone, into one final structure, and is the coefficient over √(3kT/m), with the density-of-states mass. It leaves out capture through excited or hydrogen-like states, other vibrations, Auger capture and light, so a real one can be far larger. The carrier is taken to be in its band, though many oxides trap holes by themselves. A host's atom between the sites, with an empty site beside it, has sometimes just swung aside by about 1 Å, with its bonds whole. A small v is a vacancy.", "notes_with_values_in_HSE06_unless_they_name_another_method": ["Some of these results are doubtful; see the notes after them."], "band_gap_eV": {"HSE06": 3.14, "DD-r²SCAN": 3.5, "HISS": 3.68, "r²SCAN": 2.61}, "level_above_valence_band_eV": {"HSE06": 0.21, "DD-r²SCAN": 0.37, "HISS": 0.43, "r²SCAN": -0.04}, "distance_between_the_minima_u½Å": {"HSE06": 1.08, "DD-r²SCAN": 1.09, "HISS": 1.09, "r²SCAN": 0.96}, "longest_move_of_an_atom_Å": {"HSE06": 0.13, "DD-r²SCAN": 0.13, "HISS": 0.13, "r²SCAN": 0.11}, "part_of_each_relaxation_energy_from_ions_beyond_the_cell_eV": 0.09, "states": [{"charge": 1, "net_spin_μB": 1, "structure_in_HSE06": "One As lies on a 4-fold site of Si, with 4 C at 1.88 to 1.94 Å. One Sc lies on a 4-fold site of Si, with 5 C at 2.09 to 2.89 Å. Those two atoms are 3.28 Å apart.", "relaxation_energy_eV": {"HSE06": 0.35, "DD-r²SCAN": 0.38, "HISS": 0.48, "r²SCAN": 0.18}, "phonon_energy_meV": {"HSE06": 47, "DD-r²SCAN": 49, "HISS": 54, "r²SCAN": 37}, "Huang_Rhys_factor": {"HSE06": 6.3, "DD-r²SCAN": 6.7, "HISS": 8.1, "r²SCAN": 3.3}}, {"charge": 0, "net_spin_μB": 0, "structure_in_HSE06": "One As lies on a 4-fold site of Si, with 4 C at 1.87 to 1.94 Å. One Sc lies on a 4-fold site of Si, with 4 C at 2.09 to 2.17 Å. Those two atoms are 3.22 Å apart.", "relaxation_energy_eV": {"HSE06": 0.44, "DD-r²SCAN": 0.47, "HISS": 0.52, "r²SCAN": 0.33}, "phonon_energy_meV": {"HSE06": 50, "DD-r²SCAN": 52, "HISS": 56, "r²SCAN": 47}, "Huang_Rhys_factor": {"HSE06": 7.7, "DD-r²SCAN": 8.0, "HISS": 8.5, "r²SCAN": 5.9}}], "electron_capture": {"reaction": "As_Si–Sc_Si(+1) + e⁻ → As_Si–Sc_Si(0)", "centre": "attractive", "energy_released_eV": {"HSE06": 2.93, "DD-r²SCAN": 3.13, "HISS": 3.25, "r²SCAN": 2.65}, "barrier_on_the_curves_eV": {"HSE06": "over 2.5", "DD-r²SCAN": "over 2.5", "HISS": "over 2.5", "r²SCAN": "over 2.5"}, "Marcus's_barrier_eV": {"HSE06": "over 2.5", "DD-r²SCAN": "over 2.5", "HISS": "over 2.5", "r²SCAN": "over 2.5"}, "emitted_light_eV": {"HSE06": 2.49, "DD-r²SCAN": 2.66, "HISS": 2.72, "r²SCAN": 2.32}, "its_width_at_0_K_eV": {"HSE06": 0.4, "DD-r²SCAN": 0.41, "HISS": 0.44, "r²SCAN": 0.37}, "doubts_on_the_cross_section": "In HSE06 the capture releases over three times its relaxation energy, where one vibration gives far too little, and other routes usually take over. An attractive centre often captures much faster through its hydrogen-like states.", "direct_multiphonon_cross_section_at_300_K_cm²": {"HSE06": "under 1e-24", "DD-r²SCAN": "under 1e-24", "HISS": "under 1e-24", "r²SCAN": "under 1e-24"}, "in_HSE06": {"coupling_eV_per_u½Å": 0.022, "coupling_taken_at": "As_Si–Sc_Si(0)", "Sommerfeld_factor_at_300_K": 9.5}}, "hole_capture": {"reaction": "As_Si–Sc_Si(0) + h⁺ → As_Si–Sc_Si(+1)", "centre": "neutral", "energy_released_eV": {"HSE06": 0.21, "DD-r²SCAN": 0.37, "HISS": 0.43, "r²SCAN": -0.04}, "barrier_on_the_curves_eV": {"HSE06": 0.02, "DD-r²SCAN": 0.0, "HISS": 0.0, "r²SCAN": 0.08}, "Marcus's_barrier_eV": {"HSE06": 0.02, "DD-r²SCAN": 0.0, "HISS": 0.0, "r²SCAN": 0.08}, "absorbed_light_that_frees_the_carrier_eV": {"HSE06": 0.65, "DD-r²SCAN": 0.84, "HISS": 0.96, "r²SCAN": 0.29}, "direct_multiphonon_cross_section_at_300_K_cm²": {"HSE06": 1.2e-14, "DD-r²SCAN": 2.3e-14, "HISS": 1.7e-14, "r²SCAN": 5e-16}, "its_range_among_the_hybrids_in_decades": 0.3, "in_HSE06": {"coupling_eV_per_u½Å": 0.063, "coupling_taken_at": "As_Si–Sc_Si(+1)", "Sommerfeld_factor_at_300_K": 1.0, "coefficient_at_300_K_cm³_per_s": 1.1e-07, "cross_section_cm²": {"150 K": 1.8e-14, "450 K": 8.9e-15}, "its_activation_energy_near_300_K_eV": -0.02}}, "agreement_between_methods": {"the_level_lies": {"in the gap's lower half": "HSE06, DD-r²SCAN and HISS", "outside the gap": "r²SCAN"}, "the_lower_barrier_on_the_curves_is": {"the hole's": "HSE06, DD-r²SCAN, HISS and r²SCAN"}, "the_electron's_capture_is": {"inverted": "HSE06, DD-r²SCAN, HISS and r²SCAN"}, "the_hole's_capture_is": {"not inverted": "HSE06, DD-r²SCAN, HISS and r²SCAN"}, "range_of_λ_among_the_hybrids_as_percent_of_its_mean": 25}, "atoms_in_HSE06": {"orbital_that_takes_the_carrier": "By Löwdin's projections at x = 0.5 and one k-point, which can make like atoms differ, it has 45% on C7 (mostly p), 11% on Sc1 (mostly d), 6% on C10 (mostly p) and 6% on C11 (mostly p), and 9% on the half of the atoms that is furthest from the defect.", "bonds_and_near_distances_that_change_most_Å_from_+1_to_0": ["C8–Sc1 2.892 → 2.964", "C7–Sc1 2.148 → 2.093", "Si1–C7 1.883 → 1.831", "Si3–C7 1.865 → 1.824", "Si2–C7 1.865 → 1.824", "Si3–C9 1.876 → 1.902"], "columns": "atom | place at x = 0, in Å from the defect's middle | move to x = 1, in Å | moments at x = 0 and 1, in μB | Bader charges likewise", "nearest_atoms": ["As1 | 0.80 0.46 1.35 | 0.00 0.00 0.01 | 0.00 0.00 | 1.46 1.46", "Sc1 | -0.80 -0.46 -1.35 | 0.06 0.03 0.06 | 0.12 0.00 | 1.80 1.80", "C1 | -0.76 -0.44 0.82 | 0.01 0.00 0.04 | 0.00 0.00 | -2.24 -2.26", "C2 | 2.38 -0.43 0.71 | 0.00 0.00 0.00 | 0.00 0.00 | -2.37 -2.37", "C3 | 0.81 2.28 0.71 | 0.00 0.00 0.00 | 0.00 0.00 | -2.37 -2.37", "C4 | 0.82 0.47 3.29 | 0.00 0.00 0.01 | 0.00 0.00 | -2.38 -2.38", "C5 | 0.99 -1.40 -1.85 | 0.02 -0.02 -0.02 | 0.01 0.00 | -2.74 -2.78", "C6 | -0.72 1.56 -1.85 | -0.01 0.03 -0.02 | 0.01 0.00 | -2.74 -2.78", "C7 | -2.60 -1.50 -1.91 | 0.11 0.07 0.03 | 0.44 0.00 | -2.35 -2.77", "C8 | -0.73 -0.42 -4.25 | 0.00 0.00 -0.02 | 0.02 0.00 | -2.82 -2.84", "Si1 | -2.33 -1.34 -3.76 | 0.01 0.00 0.07 | 0.04 0.00 | 2.85 2.87", "Si2 | -2.29 -3.17 -1.14 | -0.02 0.06 -0.04 | 0.03 0.00 | 2.86 2.88", "Si3 | -3.89 -0.40 -1.14 | 0.04 -0.04 -0.04 | 0.03 0.00 | 2.86 2.88", "C9 | -3.81 -0.42 0.73 | 0.00 0.00 -0.01 | 0.00 0.00 | -2.86 -2.86", "C10 | -3.83 -4.01 -1.79 | 0.00 -0.01 0.01 | 0.05 0.00 | -2.81 -2.86", "C11 | -5.39 -1.31 -1.80 | -0.01 0.01 0.01 | 0.05 0.00 | -2.81 -2.86"]}, "curves_in_HSE06": {"columns": "x | Q in u½Å | the cell's energy in eV above its own minimum, of As_Si–Sc_Si(+1) | of As_Si–Sc_Si(0). Brackets mark a point that the curve leaves out, as one charge's electrons are changing their state there or before it, and a dash one that wasn't obtained.", "points": ["-2.84 | -3.08 | 2.587 | 4.710", "-2.08 | -2.25 | 1.395 | 3.131", "-1.37 | -1.48 | 0.603 | 1.904", "-0.69 | -0.75 | 0.150 | 0.988", "0.00 | 0.00 | 0.000 | 0.352", "0.25 | 0.27 | 0.019 | 0.199", "0.50 | 0.54 | 0.073 | 0.089", "0.75 | 0.81 | 0.157 | 0.022", "1.00 | 1.08 | 0.259 | 0.000", "1.63 | 1.76 | (0.455) | 0.141", "2.29 | 2.48 | – | 0.601", "2.97 | 3.22 | – | 1.399", "3.68 | 3.99 | – | 2.597"]}, "host_crystal": {"primitive_cell_Å": ["3.0779 0.0000 0.0000", "-1.5390 2.6655 0.0000", "0.0000 0.0000 10.0772"], "supercell_matrix": [[0, 4, 0], [2, -1, -1], [-5, -2, 0]], "nearest_image_Å": 12.3, "means_over_directions_in_r²SCAN": {"optical_permittivity": 6.64, "static_permittivity": 10.0, "mean_longitudinal_optical_phonon_meV": 121}, "masses_of_one_band_and_valley_in_HSE06": {"electron": {"density_of_states": 0.35, "harmonic_mean": 0.34}, "hole": {"density_of_states": 1.6, "harmonic_mean": 0.68}}}, "notes_on_the_results": {"notes_with_values_in_HSE06_unless_they_name_another_method": ["In r²SCAN the level lies outside the gap, so one of the two charges would give up its carrier to a band."]}, "run_times": ["HSE06 relaxation and search for lower electronic states in our DFT code, 3 runs (160 atoms): 20 to 25 s each on one H100.", "HSE06 in our DFT code: both charges' relaxations, the points of both curves, and the searches for lower electronic states (160 atoms): 158 s on one H100.", "HSE06 relaxation of the perfect supercell, and band edges in the primitive cell, in our DFT code (160 atoms): 12 s on one H200.", "HSE06 electron–phonon couplings with the band edges in our DFT code (160 atoms): 128 s on one H100.", "DD-r²SCAN in our DFT code: both charges' relaxations, the points of both curves, and the searches for lower electronic states (160 atoms): 215 s on one H100.", "DD-r²SCAN relaxation of the perfect supercell, and band edges in the primitive cell, in our DFT code (160 atoms): 15 s on one H100.", "HISS in our DFT code: both charges' relaxations, the points of both curves, and the searches for lower electronic states (160 atoms): 224 s on one H100.", "HISS relaxation of the perfect supercell, and band edges in the primitive cell, in our DFT code (160 atoms): 33 s on one H200.", "r²SCAN in our DFT code: both charges' relaxations, the points of both curves, and the searches for lower electronic states (160 atoms): 852 s on 32 vCPUs (Intel Xeon 6975P-C).", "r²SCAN relaxation of the perfect supercell, and band edges in the primitive cell, in our DFT code (160 atoms): 17 s on 32 vCPUs (AMD EPYC)."]}